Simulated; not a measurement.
{"formula": "CsIn2VCl6", "space_group": "P2_1/c", "property": "magnetic ground state among collinear orders", "method": {"name": "r²SCAN+U+rVV10 (U = 1 eV on V)", "program": "dft", "known_error": "On oxides and halides with a U in our tests, it told rightly whether a magnet has a net moment or is an antiferromagnet in 158 of 184, missed measured ordered moments by 0.3 μB on average, and gave an order to 10 of 11 that really have none. Its competing phases and elements may have used any of our builds. Put on one zero, their energies agreed within 0.13 meV per atom in nine of ten, but about one magnetic run in fifty ended in another state."}, "notes": ["The moments are spins alone, and a site's is that within a sphere whose radius is about 0.4 of its atom's shortest bond.", "In our tests on five chlorides and bromides, the gap in r²SCAN with a U was up to 1.5 eV too narrow."], "caution": "Some of these results are doubtful; see the notes after them.", "values": {"magnetic_order": "ferromagnetic", "kind_of_order_is_decided_in_this_method": true, "net_moment_μB_per_formula_unit": 2.0, "magnetisation_T": 0.081, "site_moments_μB": {"V": 1.81}, "list_of_orders": [{"order": "parallel spins", "energy_meV_per_magnetic_atom": 0}, {"order": "spins opposed in none of the V–V pairs at 6.74 Å and half at 7.33 Å", "energy_meV_per_magnetic_atom": 1.2}, {"order": "spins opposed in none of the V–V pairs at 6.74 Å and all at 7.33 Å", "energy_meV_per_magnetic_atom": 1.4}, {"order": "spins opposed in all of the V–V pairs at 6.74 Å and all at 7.33 Å", "energy_meV_per_magnetic_atom": 3.2}]}, "structure": {"cell": {"a": 6.738, "b": 8.917, "c": 11.638, "beta": 124.91}, "sites": [["Cs", "2a", 0, 0, 0], ["In", "4e", 0.2478, 0.0031, 0.7486], ["V", "2d", 0.5, 0, 0.5], ["Cl", "4e", 0.1881, 0.1366, 0.4978], ["Cl", "4e", 0.2003, 0.6649, 0.8284], ["Cl", "4e", 0.4586, 0.1625, 0.3214]], "relaxed_in": "r²SCAN+U+rVV10 (U = 1 eV on V)", "starting_structure": "a calculated one from the Alexandria database"}, "ground_state": {"method": "r²SCAN+U+rVV10", "program": "dft", "energy_above_hull_meV_per_atom": 106}, "notes_on_the_results": {"notes": ["By their coarse meshes of k-points, the list's energies can be several meV off.", "This is the lowest state found from 13 collinear starts. The list's distances and energies, per V, are from rougher runs with fewer k-points, on the structure relaxed from parallel spins. With the two compared states relaxed and with the full k-points, the best other state lies 1.4 meV per V higher. The list leaves out further states, from +3.5 up.", "The electrons with a U may settle in several states, and this is the lowest that a search found in this cell."]}}